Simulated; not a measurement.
{"formula": "SrO", "space_group": "Fm-3m", "property": "the cohesive energy, and the share of it that comes from correlation", "method": {"name": "AFQMC on cohesion, starting from the crystal as relaxed in r²SCAN", "program": "Our DFT code; VASP 6.6.1", "as_run": ["Our DFT code calculated the energy by auxiliary-field quantum Monte Carlo (AFQMC) for the structure that r²SCAN relaxed, in a supercell of 8 atoms at one k-point, with a basis made from PBEsol's orbitals. VASP carried it to the infinite crystal by the random-phase approximation (RPA) on Hartree–Fock orbitals."], "by_quantity": ["cohesive energy: AFQMC"], "in_general": "Auxiliary-field quantum Monte Carlo (AFQMC), without a constraint, in a supercell of up to 168 electrons, carried to the infinite crystal by Hartree–Fock and the random-phase approximation (RPA). It leaves out vibrations and spin–orbit coupling. Our DFT code does the random walk, with harder atomic datasets than a ground state's, at their own cutoff. VASP gives Hartree–Fock and the RPA. Our own scripts choose the supercells, extrapolate in the basis and the k-mesh, and add the parts.", "caveats": ["The error is judged from tests against measurements, the walk's noise and the supercell's shape."]}, "notes": ["Our DFT code calculated the energy by auxiliary-field quantum Monte Carlo (AFQMC) for the structure that r²SCAN relaxed, in a supercell of 8 atoms at one k-point, with a basis made from PBEsol's orbitals. VASP carried it to the infinite crystal by the random-phase approximation (RPA) on Hartree–Fock orbitals.", "The error is judged from tests against measurements, the walk's noise and the supercell's shape. Much of it cancels between two forms of one formula, whose corrections have differed by about 0.02 eV per atom in our runs. The walk had 182 orbitals, and was carried to a complete basis by walking with more for each electron in a cell of 2 atoms."], "caution": "Some of these results are doubtful; see the notes after them.", "values": {"cohesive_energy_by_AFQMC_in_eV_per_atom": 5.21, "correction_by_AFQMC_to_the_cohesive_energy_in_eV_per_atom": -0.08, "share_of_the_cohesive_energy_that_comes_from_correlation_in_%": 36}, "structure": {"cell": {"a": 5.16}, "sites": [["Sr", "4a", 0, 0, 0], ["O", "4b", 0.5, 0.5, 0.5]], "relaxed_in": "r²SCAN", "starting_structure": "a measured one from the Crystallography Open Database"}, "notes_on_the_results": {"notes": ["Cohesive energy by AFQMC: 5.21 ± 0.06 eV per atom, from free atoms that are calculated in the same way, without zero-point motion.", "r²SCAN itself gives 5.29 eV per atom, so the correction by AFQMC is −0.08 ± 0.06.", "That correction is under twice its error, so it doesn't quite settle whether the two methods disagree.", "On the same structure, Hartree–Fock gives 3.33 eV per atom, and with the RPA's correlation on its orbitals it gives 4.88. The walk adds 0.33 to that, since the RPA overstates the free atoms' correlation more than the crystal's. So correlation gives 36 ± 1% of the cohesive energy."], "on_the_method": {"uncertainty_of_the_calculation": {"cohesive energy": "0.06 eV per atom"}}}, "run_times": {"this_calculation": ["Our DFT code, PBEsol ground state (2 atoms, 5×5×5 k-mesh): 1 s on 4 vCPUs (Intel Xeon).", "Our DFT code, free-projection AFQMC energy with its PBEsol orbitals (8 atoms, 1 k-point, 56 correlated electrons, 182 orbitals, statistical error of 1.0 meV per atom): 4.5 min on 32 vCPUs (Intel Xeon).", "Our DFT code, free-projection AFQMC energy with its PBEsol orbitals, 3 runs (2 atoms, 1 k-point, 14 correlated electrons): from 13 s (46 orbitals, statistical error of 2.3 meV per atom) to 2.2 min (161 orbitals, statistical error of 2.1 meV per atom) on 16 vCPUs (Intel Xeon), summing to 3.0 min."]}}